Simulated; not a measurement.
{"formula": "Sr2FeCrO6", "space_group": "P1", "property": "refractive index and optical absorption", "method": {"name": "r²SCAN+U by independent particles, moved to HSE06's gap, without excitons, local fields, phonons or spin–orbit coupling", "program": "dft", "known_error": "We have no test on magnets, and in our tests on 54 other crystals with direct gaps over 1.2 eV, it missed the refractive index measured below the gap by 3% on average."}, "notes": ["HSE06 can hold up moments and open a false gap in a compound that is really a metal, as many with one d electron or a mixed valence are.", "The onsets share the error of HSE06's gap. In our tests on 44 magnetic insulators of 3d metals, HSE06 missed the measured gap, mostly an edge of absorption, by 0.7 eV on average, and was usually too wide.", "The remaining notes are on the crystal's structure and ground state.", "In our tests on oxides, the gap in r²SCAN with a U missed measured ones by 0.5 eV on average, and was about as often too wide as too narrow.", "r²SCAN+U can choose the wrong magnetic order, or give one to a crystal that really has none.", "With a U, an order of the d orbitals can distort a crystal far more than it really does."], "caution": "Some of these results are doubtful; see the notes after them.", "structure": {"cell": {"a": 5.433, "b": 5.433, "c": 5.442, "alpha": 118.97, "beta": 118.97, "gamma": 91.7}, "sites": [["Sr", "1a", 0, 0, 0], ["Sr", "1a", 0.4989, 0.5003, 0.9994], ["Fe", "1a", 0.7516, 0.2527, 0.5066], ["Cr", "1a", 0.2552, 0.7546, 0.5091], ["O", "1a", 0.0084, 0.0005, 0.4976], ["O", "1a", 0.0123, 0.5223, 0.5046], ["O", "1a", 0.4595, 0.957, 0.4461], ["O", "1a", 0.4882, 0.501, 0.4922], ["O", "1a", 0.5014, 0.9999, 0.9755], ["O", "1a", 0.9798, 0.4833, 0.9935]], "relaxed_in": "r²SCAN+U (U = 2.5 eV on Fe and 1 eV on Cr)", "starting_structure": "a calculated one from the Alexandria database"}, "values": {"refractive_index_at_long_wavelengths": 2.62, "electronic_permittivity": 6.89, "refractive_index_at_589_nm": 3.27, "refractive_index_at_589_nm_by_polarisation": {"at 51° from c": 2.84, "at 52° from b": 2.9, "at 46° from b": 3.94}, "birefringence_at_long_wavelengths": 0.347, "birefringence_at_589_nm": 1.101, "abbe_number": null, "onset_of_direct_absorption_at_1_per_μm_eV": 1.75, "onset_above_band_gap_eV": 0.21, "onset_of_direct_absorption_at_10_per_μm_eV": 2.11, "direct_absorption_at_589_nm_per_μm": 9.9, "efficiency_of_an_ideal_solar_cell_0.5_μm_thick_by_direct_absorption_percent": 24.5}, "ground_state": {"method": "r²SCAN+U", "program": "dft", "energy_above_hull_meV_per_atom": 70, "magnetic_order": "antiferromagnetic"}, "notes_on_the_results": {"notes": ["Every transition is moved up by 1.11 eV, which makes the least direct gap 1.65 eV, as in HSE06. The band gap in HSE06 is 1.54 eV, and without phonons nothing is absorbed between the two.", "The transition across r²SCAN+U's least direct gap is forbidden or nearly so: its Kane energy 2|p|²/m is under 0.01 eV. No transition at that point up to 3.0 eV higher has a mean Kane energy of 1 eV.", "The polarisations' onsets lie close together: their spread, from where one reaches 1 per μm to where all do, is 0.07 eV.", "Up to 9 eV, the mean ε₂, smoothed by 0.1 eV, has peaks of 5.2 at 2.5 eV, 8.1 at 4.8 eV and 2.4 at 7.6 eV.", "Light of 589 nm lies above the direct gap, so the index there is the real part of a complex one, which we haven't tested and which can change fast with the wavelength. The mean index doesn't rise from 656 nm to 486, where it is 3.01 and 2.81, so it has no Abbe number.", "Sunlight (AM1.5G) offers 27.7 mA/cm² above the band gap of 1.54 eV, of which a film 500 nm thick on a mirror, with no reflection at its front, absorbs 21.6 by direct transitions. With only the radiative loss of a perfect absorber with that gap, a film's efficiency would be 24.5%. That is as uncertain as the absorption near the edge.", "The shift exceeds the gap that it corrects, so the strength of the absorption near the edge is uncertain. Where that absorption is strong, the index is uncertain too, even at long wavelengths. In a magnet one shift for all transitions is crude, and those within an ion's own shell, which colour many such crystals, are missing.", "The remaining notes are on the crystal's structure and ground state.", "The crystal's structure is within 0.1 Å of space group Cm.", "The crystal's relaxation began in space group I4/mmm with 10 atoms in the primitive cell, and didn't keep that symmetry."]}, "run_times": {"this_property": ["HSE06 single point with band energies (20 atoms, 32 k-points, bands at 4 k-points, spin-polarised): 69 s on 16 vCPUs (AMD EPYC).", "r²SCAN+U single point with independent-particle optics (20 atoms, 192 k-points, 180 bands, k·p interpolation between the k-points, spin-polarised): 3.6 min on 16 vCPUs (Intel Xeon).", "r²SCAN+U single point with independent-particle optics (20 atoms, 192 k-points, 1 k-point for the optics, 66 empty bands, spin-polarised): 3.9 min on 16 vCPUs (AMD EPYC).", "Together these used 2.3 vCPU-hours."]}}